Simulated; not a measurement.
{"formula": "Hf4CoCuAs2", "space_group": "Pm", "property": "magnetic ground state among collinear orders", "method": {"name": "r²SCAN", "program": "dft", "known_error": "On metals of V to Ni other than oxides and halides in our tests, it told rightly whether a magnet has a net moment or is an antiferromagnet in 82 of 96, made strong magnets' net moments 14% too large on average, and gave moments to 13 of 22 that have no magnetic order. Its competing phases and elements may have used any of our builds. Put on one zero, their energies agreed within 0.13 meV per atom in nine of ten, but about one magnetic run in fifty ended in another state."}, "notes": ["The moments are spins alone, and a site's is that within a sphere whose radius is about 0.4 of its atom's shortest bond.", "A label such as Hf1 counts that element's sites, in the structure's order.", "The values with spin–orbit coupling rest on a further run, with no atom moved and the spins started along c. All the others leave it out.", "r²SCAN puts the magnetic metals Cr, Fe and Co too low in energy beside many of their compounds, so one that has been made can seem unstable, most of all where that element is among its competing phases.", "Plain r²SCAN's moments in the antiferromagnetic metals that we tested were about right where the measured ones are large, but 1 to 2 μB too high where those are about 2 μB or less. Plain r²SCAN also gives moments, small or large, to many metals that have no magnetic order."], "caution": "Some of these results are doubtful; see the notes after them.", "values": {"magnetic_order": "antiferromagnetic", "kind_of_order_is_decided_in_this_method": true, "net_moment_μB_per_formula_unit": 0.0, "site_moments_μB": {"Hf1": [0.06, -0.06], "Co": [0.85, -0.85]}, "with_spin_orbit": {"sizes_of_spin_moments_μB": {"Co": 0.8}}, "without_it_on_the_same_k_points": {"sizes_of_spin_moments_μB": {"Co": 0.82}}, "list_of_orders": [{"order": "spins opposed in all of the Co–Co pairs at 3.66 Å, all at 5.26 Å and half at 7.56 Å", "energy_meV_per_magnetic_atom": -13.0}, {"order": "the ground state's order (spins opposed in all of the Co–Co pairs at 3.66 Å, all at 5.26 Å and none at 7.56 Å)", "energy_meV_per_magnetic_atom": -9.7}, {"order": "spins opposed in all of the Co–Co pairs at 3.66 Å, all at 5.26 Å and all at 7.56 Å", "energy_meV_per_magnetic_atom": -8.7}, {"order": "spins opposed in all of the Co–Co pairs at 3.66 Å, none at 5.26 Å and none at 7.56 Å (0.6 μB on Co)", "energy_meV_per_magnetic_atom": -4.7}, {"order": "no moments", "energy_meV_per_magnetic_atom": 0}]}, "structure": {"cell": {"a": 5.272, "b": 3.657, "c": 7.576, "beta": 109.16}, "sites": [["Hf", "1a", 0, 0, 0], ["Hf", "1a", 0.4795, 0, 0.5032], ["Hf", "1b", 0.0718, 0.5, 0.6597], ["Hf", "1b", 0.5426, 0.5, 0.1336], ["Co", "1a", 0.4001, 0, 0.8715], ["Cu", "1b", 0.1397, 0.5, 0.2832], ["As", "1a", 0.9023, 0, 0.3679], ["As", "1b", 0.64, 0.5, 0.7845]], "relaxed_in": "r²SCAN", "starting_structure": "a calculated one from the Open Quantum Materials Database"}, "ground_state": {"method": "r²SCAN", "program": "dft", "energy_above_hull_meV_per_atom": 36}, "notes_on_the_results": {"notes": ["By their coarse meshes of k-points, the list's energies can be several meV off.", "Spins are opposed in all of the Co–Co pairs at 3.66 Å and in all at 5.27 Å. The spins form alternating (110) layers, 2.9 Å apart.", "This is the lowest state found from 11 collinear starts. The list's distances and energies, per Co, are from rougher runs with fewer k-points, on the structure relaxed from parallel spins. With the two compared states relaxed and with the full k-points, this state lies 15.6 meV per Co below the state without moments. The order that is lowest in the list ends 0.4 meV per Co above this one. The list leaves out further states, from −4.3 up."]}}